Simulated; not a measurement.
{"formula": "PbMoO4", "space_group": "I4_1/a", "property": "the elastic constants, and the bulk, shear and Young's moduli, in a hybrid", "method": {"name": "small strains in a hybrid, starting from the crystal as relaxed in HSEsol", "program": "dft", "run_in": "HSEsol", "as_run": ["The DFT code strained the relaxed crystal in HSEsol. Its stresses are corrected for a coarse k-mesh by runs of r²SCAN."], "in_general": "The crystal is strained slightly along each independent direction, in the hybrid that relaxed it and its own magnetic order. Each cell's atoms are relaxed on a coarse k-mesh, and r²SCAN's change of stress on a fine one corrects for that, except in a magnetic or correlated insulator, or where a strain nearly closes r²SCAN's gap. The moduli are Hill's means at 0 K. The DFT code relaxes the crystal and each strained cell's atoms, and gives the stresses. Our own scripts combine them and fit the constants."}, "notes": ["The DFT code strained the relaxed crystal in HSEsol. Its stresses are corrected for a coarse k-mesh by runs of r²SCAN."], "structure": {"origin_choice": 2, "cell": {"a": 5.409, "c": 11.934}, "sites": [["Pb", "4a", 0, 0.25, 0.125], ["Mo", "4b", 0, 0.25, 0.625], ["O", "16f", 0.1389, 0.0174, 0.7063]], "relaxed_in": "HSEsol", "starting_structure": "a measured one from the Crystallography Open Database"}, "values": {"bulk_modulus_in_GPa": 78, "shear_modulus_in_GPa": 27, "Young's_modulus_in_GPa": 73}, "notes_on_the_results": {"notes": ["Elastic constants in GPa (atoms relaxed under strains of about 1%, x along a and y in the plane of a and b): C₁₁ = 117, C₁₂ = 74.2, C₁₃ = 56.1, C₃₃ = 102, C₄₄ = 27.3, C₆₆ = 41.7, C₁₆ = −14.2.", "A polycrystal, by Hill's mean: bulk modulus 78.1 GPa, shear modulus 27.2 GPa, Young's modulus 73.1 GPa, Poisson's ratio 0.34.", "Held at the hybrid's lattice and not its own, and with its atoms relaxed, r²SCAN gives a bulk modulus of 85.7 GPa and a shear modulus of 28.7 GPa."]}, "run_times": {"this_calculation": ["r²SCAN relaxation in a fixed cell for the elastic constants, 5 runs (12 atoms, 128 k-points): from 14 s (5 steps) to 33 s (7 steps) on 16 vCPUs (AMD EPYC), summing to 2.0 min.", "HSEsol relaxation in a fixed cell for the elastic constants, 4 runs (12 atoms, 16 k-points): from 46 s (4 steps) to 2.7 min (7 steps) on 16 vCPUs (AMD EPYC), summing to 6.5 min.", "r²SCAN single point for the elastic constants, 8 runs (12 atoms): from 4 s (16 k-points) to 20 s (128 k-points) on 4 vCPUs (Intel Xeon), summing to 81 s.", "Together these used 2.4 vCPU-hours."]}}